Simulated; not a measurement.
{"formula": "Ba2O(SO4)", "space_group": "C2/m", "property": "quasiparticle band gap", "method": {"name": "G₀W₀ from r²SCAN, without phonons or spin–orbit coupling, but for the values that name the coupling", "program": "dft", "known_error": "In our tests on 25 oxides such as SnO₂, CaO and LaAlO₃, G₀W₀ from r²SCAN missed 12 measured band gaps by 0.4 eV on average, either way, and lay 0.3 above 13 edges of absorption."}, "notes": ["For the gap with spin–orbit coupling, each band edge is moved as the coupling moves it in r²SCAN.", "Excitons absorb light below this gap: by some tens of meV in a covalent semiconductor, by up to several tenths of an eV in an oxide, and by 1 to 4 eV where molecular ions or separate groups, such as NO₂⁻ or VO₄³⁻, hold them.", "The DFT code gives the quasiparticle levels, and our own scripts extrapolate them in plane waves and k-points and interpolate them onto a denser mesh of k-points.", "Coordinates of k are in the reciprocal axes of the conventional cell."], "values": {"band_gap_eV": 5.73, "gap_type": "indirect, but nearly direct", "valence_top_at": "zone-boundary point k = (1, 0, −0.5)", "conduction_bottom_at": "Γ", "least_direct_gap_eV": 5.76, "least_direct_gap_at": "Γ", "numerical_error_eV": 0.09, "quasiparticle_weight_at_valence_top": 0.77, "quasiparticle_weight_at_conduction_bottom": 0.87, "gap_between_the_same_states_in_r²SCAN_eV": 4.0, "gap_between_the_same_states_with_bare_exchange_eV": 12.9, "band_gap_with_spin_orbit_eV": 5.73, "least_direct_gap_with_spin_orbit_eV": 5.76}, "structure": {"cell": {"a": 14.367, "b": 5.845, "c": 7.504, "beta": 116.17}, "sites": [["Ba", "4i", 0.0224, 0, 0.2736], ["Ba", "4i", 0.3473, 0, 0.8906], ["S", "4i", 0.3315, 0, 0.3525], ["O", "4g", 0, 0.2479, 0], ["O", "4i", 0.221, 0, 0.3153], ["O", "4i", 0.3995, 0, 0.5679], ["O", "8j", 0.1489, 0.2918, 0.7412]], "relaxed_in": "r²SCAN", "starting_structure": "a calculated one from the Open Quantum Materials Database"}, "ground_state": {"method": "r²SCAN", "program": "dft", "energy_above_hull_meV_per_atom": 28, "band_gap_eV": 4.0, "magnetic_order": "none"}, "notes_on_the_results": {"notes": ["Other k-points, in another valley or along a flat band, lie so near an edge in energy that whether the gap is direct is too close to tell. Taken at face value, the valence band is about as high at the zone-boundary point k = (0, 0, 0.5) as at the zone-boundary point k = (1, 0, −0.5).", "On 27 k-points, with the screening and the empty bands cut off at 100 eV, G₀W₀'s gap is an unconverged 5.21 eV. Extrapolating the mesh, from 12 and 27 points, changes that by 0.00 eV. Extrapolating the basis, by runs with harder PAW files and cutoffs of up to 260 eV on a coarser mesh, and by a remainder that is fitted to higher cutoffs in small cells, changes it by +0.53 eV. An edge lies between the mesh's points, where the correction is interpolated. The numerical error is about ±0.09 eV, mostly from the basis.", "Spin–orbit coupling changes r²SCAN's gap by under 0.02 eV."]}, "run_times": {"this_property": ["G₀W₀@r²SCAN quasiparticle energies with their ground state, 4 runs (16 atoms): from 9 s (3 k-points, 698 bands, 100 eV screening cutoff) to 69 s (12 k-points, 698 bands, 100 eV screening cutoff) on 4 vCPUs, summing to 2.2 min.", "G₀W₀@r²SCAN quasiparticle energies with their ground state, 2 runs (16 atoms): 23 s (3×3×3 k-mesh, 698 bands, 100 eV screening cutoff) and 39 s (3 k-points, 2,748 bands, 260 eV screening cutoff) on 16 vCPUs (AMD EPYC).", "r²SCAN single point with band energies (16 atoms, 36 k-points, bands at 12 k-points): 20 s on 4 vCPUs (Intel Xeon).", "r²SCAN+SOC single point with band energies (16 atoms, 36 k-points, with a search for the band edges over many further k-points): 16 s on 16 vCPUs (AMD EPYC).", "Together these used 31 vCPU-minutes."]}}